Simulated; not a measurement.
{"formula": "MgPtF6", "space_group": "C2/m", "property": "band gap under pressure", "method": {"name": "r²SCAN+rVV10, from cells of slightly less and more volume with the shape and atoms relaxed, at 0 K", "program": "dft", "known_error": "In our tests of r²SCAN on nine mostly stiff crystals without moments, the gap's dE/d ln V was on average 1.0 eV from the measured one and its dE/dP 7 meV per GPa, though a soft crystal's error per GPa can be many times that."}, "notes": ["Its molecules, chains or layers are only weakly bound to one another, so the modulus, and any slope per GPa, is rough.", "The slopes leave out spin–orbit coupling, which can change them.", "The remaining notes are on the crystal's structure and ground state.", "In our tests on compounds of Rh, Ir, Pd, Pt or Au with oxygen or a halogen, the gap in r²SCAN+rVV10 was typically 30 to 50% narrower than HSE06's, which may itself be too wide."], "caution": "Some of these results are doubtful; see the notes after them.", "values": {"gap_slope_with_pressure_meV_per_GPa": 10.7, "gap_slope_with_log_volume_eV": -0.4, "least_direct_gap_slope_with_log_volume_eV": -0.91, "hydrostatic_bulk_modulus_GPa": 37.9}, "structure": {"cell": {"a": 4.947, "b": 8.172, "c": 4.953, "beta": 103.25}, "sites": [["Mg", "2a", 0, 0, 0], ["Pt", "2d", 0, 0.5, 0.5], ["F", "4i", 0.2455, 0, 0.7429], ["F", "8j", 0.2391, 0.3472, 0.7475]], "relaxed_in": "r²SCAN+rVV10", "starting_structure": "a calculated one from the Alexandria database"}, "ground_state": {"method": "r²SCAN+rVV10", "program": "dft", "energy_above_hull_meV_per_atom": 51, "band_gap_eV": 2.91, "band_gap_with_spin_orbit_eV": 2.85, "magnetic_order": "none"}, "notes_on_the_results": {"notes": ["With 2% less and more volume (steps of 0.02 in ln V), and the shape and atoms relaxed, the pressure changes by +0.84 and −0.67 GPa, which is a bulk modulus of 37.9 GPa. Each 1% of volume changes a by 0.12%, b by 0.76% and c by 0.12%, and the angles too.", "The r²SCAN+rVV10 gap changes by +9 meV when squeezed and by −7 meV when stretched, so dE/d ln V is −0.40 eV and dE/dP is 10.7 meV per GPa.", "The least direct gap changes by +19 meV when squeezed and by −18 meV when stretched, so its dE/d ln V is −0.91 eV and its dE/dP is 24.0 meV per GPa.", "A slope of under 1 eV in the volume is within the method's error, so even its sign is unsure.", "The remaining notes are on the crystal's structure and ground state.", "The crystal lies 51 meV per atom above another structure of this formula, one built by analogy with a form of MgPdF₆, in space group R-3."]}, "run_times": {"this_property": ["r²SCAN+rVV10 relaxation in a fixed cell, 9 runs (8 atoms, 378 k-points): from 6 s (1 step) to 18 s (4 steps) on 16 vCPUs (AMD EPYC), summing to 93 s.", "r²SCAN+rVV10 single point with band energies, 3 runs (8 atoms, 96 k-points, bands at 80 k-points): 7 to 9 s each on 4 vCPUs (AMD EPYC), summing to 23 s.", "Together these used 26 vCPU-minutes."]}}